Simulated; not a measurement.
{"formula": "Ir3PtGe4", "space_group": "Pm", "property": "Mössbauer parameters", "of": {"nucleus": "193Ir"}, "method": {"name": "r²SCAN", "program": "dft", "known_error": "These runs use's own PAW data, which differ from the ground state's."}, "notes": ["Spin–orbit coupling is left out, which can move the gradients at and beside Ir and Pt. In our tests it moved some heavy elements' by next to nothing, and Bi's in Bi₂Se₃ by over half."], "structure": {"cell": {"a": 5.572, "b": 3.597, "c": 6.293, "beta": 90.3}, "sites": [["Ir", "1a", 0, 0, 0], ["Ir", "1a", 0.5003, 0, 0.086], ["Ir", "1b", -0.0032, 0.5, 0.5906], ["Pt", "1b", 0.4982, 0.5, 0.4994], ["Ge", "1a", 0.3033, 0, 0.7192], ["Ge", "1a", 0.8184, 0, 0.3689], ["Ge", "1b", 0.1861, 0.5, 0.2139], ["Ge", "1b", 0.696, 0.5, 0.8794]], "relaxed_in": "r²SCAN", "starting_structure": "a calculated one from the Open Quantum Materials Database"}, "values": {"sites": {"Ir1": {"isomer_shift_mm_per_s": -0.69, "quadrupole_splitting_mm_per_s": 3.25, "Vzz_1e21_V_per_m2": 20.8, "asymmetry": 0.28, "Vzz_axis": "along b"}, "Ir2": {"isomer_shift_mm_per_s": -0.79, "quadrupole_splitting_mm_per_s": 3.32, "Vzz_1e21_V_per_m2": 20.4, "asymmetry": 0.58, "Vzz_axis": "along b"}, "Ir3": {"isomer_shift_mm_per_s": -0.81, "quadrupole_splitting_mm_per_s": 2.74, "Vzz_1e21_V_per_m2": 17.5, "asymmetry": 0.32, "Vzz_axis": "along b"}}, "mean_isomer_shift_mm_per_s": -0.76}, "ground_state": {"method": "r²SCAN", "program": "dft", "energy_above_hull_meV_per_atom": 0, "magnetic_order": "none"}, "notes_on_the_results": {"notes": ["The parameters are for atoms at rest. Velocities are for the γ ray of 73 keV. The splitting has the sign of eQVzz, for the ground level's tabulated quadrupole moment Q of +751 mb (Stone, IAEA, INDC(NDS)-0833, 2021). A site's number counts its element's sites in the structure's order.", "By Löwdin's projections in the DFT code, Ir1's d orbitals hold 8.10 electrons, and dxy + dx²−y² − (dxz + dyz)/2 − dz² is −0.07, with z along the axis of Vzz; Ir2's d orbitals hold 8.11 electrons, and dxy + dx²−y² − (dxz + dyz)/2 − dz² is −0.07, with z along the axis of Vzz; Ir3's d orbitals hold 8.11 electrons, and dxy + dx²−y² − (dxz + dyz)/2 − dz² is −0.07, with z along the axis of Vzz. These counts move charge from anions to cations, so they compare only between sites with like neighbours, and to about 0.03 electron. A positive imbalance makes Vzz more positive, but uneven p orbitals, which aren't counted, often outweigh it.", "The isomer shift is against Ir metal, from the density at the nucleus by a straight line that is fitted to the measured shifts of 7 sites. So few sites make the known error itself unsure, and five of them are complex ions, which we calculated in salts of our own choice."]}, "run_times": {"this_property": ["r²SCAN single point with electric field gradients (8 atoms, 3,168 k-points): 52 s on 16 vCPUs (Intel Xeon).", "r²SCAN single point with electric field gradients on a coarser k-mesh as a check (8 atoms, 1,456 k-points): 2.9 min on 4 vCPUs (Intel Xeon).", "r²SCAN single point (8 atoms, 672 k-points): 25 s on 16 vCPUs (AMD EPYC).", "Together these used 32 vCPU-minutes."]}}